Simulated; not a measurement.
{"formula": "BaY6Si3B6O24F2", "space_group": "P3m1", "property": "effective masses", "method": {"name": "r²SCAN without spin–orbit coupling or phonons, as the bare bands' conductivity masses, averaged over each edge's carriers at 300 K", "program": "The DFT code and BoltzTraP2 26.3.1", "known_error": "We have no test on bands as narrow as its holes', whose masses depend strongly on the functional, and whose real carriers often hop as small polarons, while in our tests the electrons' masses of 12 semiconductors were 8% off HSE06's."}, "notes": ["A carrier's mass is the harmonic mean over directions.", "The distance to the next band is the least at one k-point, among the states within 0.1 eV of the edge.", "The remaining notes are on the crystal's structure and ground state.", "The gap in r²SCAN is typically 20 to 30% too narrow, by our tests."], "structure": {"cell": {"a": 10.644, "c": 4.687}, "sites": [["Ba", "1a", 0, 0, -0.0074], ["Y", "3d", 0.2151, 0.7849, 0.0511], ["Y", "3d", 0.7842, 0.2158, 0.0038], ["Si", "3d", 0.4927, 0.5073, 0.6022], ["B", "6e", 0.2505, 0.0002, 0.5223], ["O", "3d", 0.1105, 0.8895, 0.4007], ["O", "3d", 0.4262, 0.5738, 0.8221], ["O", "3d", 0.5694, 0.4306, 0.7713], ["O", "3d", 0.856, 0.144, 0.4076], ["O", "6e", 0.002, 0.263, 0.8243], ["O", "6e", 0.0261, 0.3922, 0.3806], ["F", "1b", "1/3", "2/3", 0.2585], ["F", "1c", "2/3", "1/3", 0.2064]], "relaxed_in": "r²SCAN", "starting_structure": "a calculated one from the Materials Project"}, "values": {"electron_mass_mₑ": 1.1, "electron_masses_by_direction_mₑ": {"in the ab plane": 1.3, "along c": 0.84}, "electron_density_of_states_mass_mₑ": 1.0, "effective_density_of_conduction_states_at_300_K_per_cm3": 2.6e+19, "conduction_bottom_at": "Γ", "distance_to_the_next_conduction_band_eV": 0.29, "hole_mass_mₑ": 15, "hole_masses_by_direction_mₑ": {"in the ab plane": 11, "along c": 48}, "hole_density_of_states_mass_mₑ": 24, "effective_density_of_valence_states_at_300_K_per_cm3": 3e+21, "valence_top_at": "A", "distance_to_the_next_valence_band_eV": 0.0}, "ground_state": {"method": "r²SCAN", "program": "dft", "energy_above_hull_meV_per_atom": 0, "magnetic_order": "none"}, "run_times": {"this_property": ["r²SCAN single point with band energies, 2 runs (42 atoms, 36 k-points): 38 s (bands at 1 k-point) and 46 s (bands at 24 k-points) on 4 vCPUs.", "r²SCAN single point with band energies, 4 runs (42 atoms, 36 k-points): from 78 s (bands at 148 k-points) to 4.4 min (bands at 320 k-points) on 16 vCPUs, summing to 9.4 min.", "BoltzTraP2, band interpolation and Boltzmann transport (42 atoms, 14 bands, 202 irreducible k-points): 6 s on 4 vCPUs (AMD EPYC).", "Together these used 2.6 vCPU-hours."]}}